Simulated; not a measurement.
{"formula": "Li9Al4Sn5", "space_group": "P-3m1", "property": "surface energy and work function", "of": {"face": "(0 0 0 1)", "terminations": ["Li, with Sn at 0.97 Å beneath it as cut", "Li, with Sn at 1.29 Å beneath it as cut"]}, "method": {"name": "r²SCAN on a slab", "program": "dft", "known_error": "In our r²SCAN tests, work functions were 0.2 eV too low on average and up to 0.7 (37 faces of 16 crystals), and five elements' mean surface energies within 21% of measurement; compounds' are untested."}, "notes": ["The surface stress is rough: in our test on one face of a metal, it went from 0.8 to 1.9 N/m with the mesh and the thickness.", "The cut breaks 16.0 Li–Li (2.99 Å), 16.0 Li–Sn (3.53 Å), 10.7 Li–Al (3.20 to 3.33 Å) and 5.3 Sn–Sn (3.58 Å) bonds per nm², for the two new faces together.", "The slab's two sides differ, so its energy and stress are their means, and any pair of numbers is in the order of the terminations.", "The slab is bare and stoichiometric. A learned potential (PET-OMat) chose its cut and starting positions, from which r²SCAN relaxed it, with its middle held. A reconstruction may have been missed, and no other thickness was tried.", "The values leave out spin–orbit coupling."], "caution": "Some of these results are doubtful; see the notes after them.", "values": {"mean_surface_energy_J_per_m2": 0.18, "work_function_eV": [2.93, 2.81], "mean_tensile_surface_stress_averaged_over_directions_N_per_m": 1.2, "outer_atoms_move_out_from_slab_middle_A": [{"Li": -0.11}, {"Li": -0.05}]}, "structure": {"cell": {"a": 4.646, "c": 18.578}, "sites": [["Li", "1a", 0, 0, 0], ["Li", "2c", 0, 0, 0.1627], ["Li", "2d", "1/3", "2/3", 0.2334], ["Li", "2d", "1/3", "2/3", 0.4112], ["Li", "2d", "1/3", "2/3", 0.5548], ["Al", "2c", 0, 0, 0.3421], ["Al", "2d", "1/3", "2/3", 0.0612], ["Sn", "1b", 0, 0, 0.5], ["Sn", "2d", "1/3", "2/3", 0.7142], ["Sn", "2d", "1/3", "2/3", 0.9067]], "relaxed_in": "r²SCAN", "starting_structure": "a calculated one from the Open Quantum Materials Database", "slab": {"atoms": 18, "thickness_A": 18.6, "surface_cell": {"a": 4.65, "b": 4.65, "gamma": 120.0}}}, "ground_state": {"method": "r²SCAN", "program": "dft", "energy_above_hull_meV_per_atom": 112, "magnetic_order": "none"}, "notes_on_the_results": {"notes": ["The atoms of so soft a crystal can stay where the learned potential left them, with forces under the limit, so the outer atoms' moves are unsure.", "The final run, on a finer mesh than the relaxation's, leaves forces of up to 0.09 eV/Å, so the moves are rough."]}, "run_times": {"this_property": ["The learned potential PET-OMat, first guess at the structure, which DFT may not use (18 atoms): 10 s on 4 vCPUs (Intel Xeon).", "The learned potential PET-OMat, screening and relaxations of candidate slabs, 4 runs: from 2.7 min (at most 112 atoms, 1 face) to 10 min (at most 112 atoms, 13 faces) on 16 vCPUs (AMD EPYC), summing to 19 min.", "r²SCAN relaxation in a fixed cell, 6 runs (cell with vacuum): from 21 s (18 atoms, 64 k-points, 5 steps) to 8.2 min (108 atoms, 8 k-points, 11 steps) on 16 vCPUs, summing to 18 min.", "r²SCAN single point, 11 runs: from 13 s (18 atoms, 144 k-points, cell with vacuum) to 3.2 min (108 atoms, 18 k-points, cell with vacuum) on 16 vCPUs, summing to 13 min.", "Together these used 14 vCPU-hours.", "These runs were for 6 cuts of its faces together."]}}